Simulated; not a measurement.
{"material": "VPt on AlGaN₂(000-1)", "family": "contacts to nitride semiconductors", "design": {"semiconductor": "AlGaN2", "face": "(000-1)", "contact": "VPt"}, "name": "VPt on AlGaN₂(000-1)", "semiconductor": "AlGaN2", "semiconductor_face": "(000-1)", "contact": "VPt", "contact_structure": "relaxed from COD 1538690", "contact_space_group": "P4/mmm", "spin": "none, so any magnetic order is left out", "terminating_element": null, "segregated_element": null, "method": "Periodic cells of alternating semiconductor and contact, each with two interfaces and its own orientation of the contact, which takes the strain. The learned potential PET-MAD chose each cell's endings and arrangement. Our DFT code then relaxed all but the semiconductor's middle in r²SCAN (PAW, 480 eV). A barrier joins r²SCAN's Fermi level to the bulk's HSE06 band edges through the electrostatic potential in that middle, with spin–orbit coupling in the valence edge. It is the named face's, and the interface energy is the mean of that face's and the opposite one's. The interface energy is against the bulk semiconductor and the strained contact, whose strain energy is the learned potential's, at the chemical potentials given, which are in the middle of any range that is left free, and against the pure element for any added atoms. That with no reservoir has each cell at the potentials that favour it least, of those that the two crystals allow with the difference between the two mixed elements held as given. A relaxation has settled once its forces are under 0.12 eV/Å and the next step promises under 0.03 eV, or once they are under 0.35 eV/Å and two steps have gained under 0.03 eV.", "check_against_measurements": {"summary": "This method failed its comparison with measurements on such contacts. Against published electron barriers of 13 contacts on GaN and AlN, it was 1.16 eV off (root mean square), though studies of n-type and p-type layers differ by more than that among themselves. Within one study, the difference between two contacts was 1.00 eV off, which is worse than the 0.42 eV of predicting none. AlGaN₂, BN, most compounds and interface energies are unchecked. That comparison came before the search was made to favour stoichiometric faces, and a rerun of most of its cases was still worse than predicting none. The calculated gaps of GaN and AlN are 3.15 and 5.61 eV, against a measured 3.43 (Liu et al., MRS Proceedings) and 6.02 (Physical Review B 82, 075208, 2010). So these values are this method's, and aren't known to be a real contact's.", "properties": {}}, "notes": ["across this face the ordered alloy is a stack of pure planes, and each face is tried with only three of its four endings, so which parent compound's layer the contact meets, and a surplus of up to a plane, needn't be a preference", "on this polar face the barrier is rough, as the potential's slope in the semiconductor's middle is followed in a straight line to the face", "every interface is clean and at 0 K; the search lets the outer 3 to 4 Å of each crystal mix, which for a reactive metal can take up most or all of the contact, as that may be only 11 Å thick", "the search is short and can miss the lowest arrangement, and the barriers have no image lowering or band bending", "the k-mesh is shifted to leave out the zone's centre, so states at a band's very edge aren't sampled; a negative barrier means that the Fermi level lies in the band, and its size is rough", "VASP supplied the band edges' small steps from the k-mesh to the true extrema, and the spin–orbit shift", "the two mixed elements' chemical potentials differ as the energies of formation of AlN and GaN do, or as nearly as the contact allows", "in choosing the cells, any more or less N than a stoichiometric face has was priced at whichever end of the semiconductor's range of chemical potentials favours it least", "AlGaN₂ is an ordered crystal, which stands for the alloy with equal parts", "the search could add or remove outer atoms, so the element that meets the contact needn't be the one that usually ends this face"], "caution": "Some of these results are doubtful; see the notes after them.", "electron_barrier_eV": 2.17, "hole_barrier_eV": 2.02, "hse06_band_gap_eV": 4.18, "interface_energy_J_per_m2": 0.98, "interface_energy_with_no_reservoir_J_per_m2": 1.83, "values_are": "means over the cells", "cells_without_a_result": 0, "barrier_standard_error_eV": 0.48, "barrier_standard_error_is": "from these cells' scatter", "chemical_potentials_against_the_elements_eV": {"Al": -2.6, "Ga": -0.65, "N": -0.65, "V": -0.62, "Pt": -0.62}, "cells": [{"contact_face": "(101)", "contact_strains_percent": [1.5, -0.1], "area_angstrom2": 25.7, "formula": "Al12Ga12N26Pt11V13", "electron_barrier_eV": 1.43, "hole_barrier_eV": 2.75, "interface_energy_J_per_m2": 1.17, "rough_electron_barrier_at_the_opposite_face_eV": 2.13, "k_mesh": [6, 6, 1], "largest_force_eV_per_angstrom": 0.115, "relaxation_settled": true, "thickest_mixed_layer_angstrom": 0.0, "contact_atoms": 24, "contact_atoms_over_3.6_angstrom_from_the_semiconductors": 13, "structure_from_the_learned_potential": {"lattice_angstrom": [[4.718, 2.724, 0.0], [-4.718, 2.724, 0.0], [0.471, 0.509, 34.323]], "species": ["V", "V", "Pt", "Pt", "Pt", "V", "V", "V", "N", "N", "Ga", "Ga", "Ga", "N", "N", "N", "Al", "Al", "Al", "N", "N", "N", "Ga", "Ga", "Ga", "N", "N", "N", "Al", "Al", "Al", "N", "N", "N", "Ga", "Ga", "Ga", "N", "N", "N", "Al", "Al", "Al", "N", "N", "N", "Ga", "Ga", "Ga", "N", "N", "N", "Al", "Al", "Al", "N", "N", "N", "V", "V", "Pt", "Pt", "Pt", "Pt", "V", "V", "V", "V", "Pt", "Pt", "V", "V", "Pt", "Pt"], "cartesian_positions_angstrom": [[-0.846, 2.263, -12.938], [1.605, 3.673, -12.937], [3.919, 2.301, -13.0], [1.541, 0.965, -13.015], [-0.014, 3.651, -10.781], [2.383, 2.267, -10.826], [-0.006, 0.928, -10.828], [-2.372, 2.249, -10.726], [3.147, 3.625, -9.767], [1.548, 0.954, -9.782], [3.149, 3.626, -7.824], [1.571, 0.913, -7.838], [0.006, 3.625, -8.139], [-1.543, 2.742, -7.286], [0.005, -0.04, -7.281], [1.542, 2.742, -7.275], [-1.555, 2.735, -5.379], [0.002, -0.021, -5.376], [1.557, 2.733, -5.374], [-3.145, 3.63, -4.827], [-1.572, 0.908, -4.829], [0.0, 3.63, -4.793], [-3.145, 3.632, -2.846], [-1.573, 0.908, -2.846], [0.0, 3.632, -2.846], [-1.573, 2.724, -2.178], [0.0, 0.0, -2.178], [1.573, 2.724, -2.178], [-1.573, 2.724, -0.286], [0.0, 0.0, -0.286], [1.573, 2.724, -0.286], [-3.145, 3.632, 0.286], [-1.573, 0.908, 0.286], [0.0, 3.632, 0.286], [-3.145, 3.632, 2.252], [-1.573, 0.908, 2.252], [0.0, 3.632, 2.252], [-1.573, 2.724, 2.919], [0.0, 0.0, 2.919], [1.573, 2.724, 2.919], [-1.571, 2.724, 4.801], [0.002, 0.001, 4.809], [1.573, 2.726, 4.801], [-3.139, 3.635, 5.393], [-1.576, 0.908, 5.396], [-0.002, 3.629, 5.398], [-3.127, 3.643, 7.337], [3.134, 3.634, 7.343], [-0.007, 3.624, 7.347], [0.016, 0.013, 7.984], [1.562, 2.728, 8.05], [-1.578, 2.712, 8.054], [-4.682, 2.744, 9.828], [1.52, 2.768, 9.936], [-1.559, 2.657, 9.945], [-0.061, 3.704, 10.467], [3.177, 3.534, 10.481], [1.611, 0.936, 10.535], [-1.492, 4.562, 12.053], [-3.477, 3.353, 12.458], [-1.327, 1.715, 12.65], [0.832, 3.456, 12.734], [4.412, 2.801, 14.613], [2.016, 1.569, 14.627], [-0.483, 2.869, 14.816], [-2.703, 1.57, 14.838], [-1.145, 4.22, 16.944], [-3.495, 2.87, 16.923], [-1.12, 1.46, 16.92], [1.226, 2.845, 16.914], [2.841, 2.772, 19.111], [0.472, 1.405, 19.111], [-1.881, 2.774, 19.152], [0.475, 4.143, 19.141]]}, "structure_relaxed_in_r2scan": {"lattice_angstrom": [[4.718, 2.724, 0.0], [-4.718, 2.724, 0.0], [0.332, 0.578, 34.29]], "species": ["V", "V", "Pt", "Pt", "Pt", "V", "V", "V", "N", "N", "Ga", "Ga", "Ga", "N", "N", "N", "Al", "Al", "Al", "N", "N", "N", "Ga", "Ga", "Ga", "N", "N", "N", "Al", "Al", "Al", "N", "N", "N", "Ga", "Ga", "Ga", "N", "N", "N", "Al", "Al", "Al", "N", "N", "N", "Ga", "Ga", "Ga", "N", "N", "N", "Al", "Al", "Al", "N", "N", "N", "V", "V", "Pt", "Pt", "Pt", "Pt", "V", "V", "V", "V", "Pt", "Pt", "V", "V", "Pt", "Pt"], "cartesian_positions_angstrom": [[-0.782, 2.361, -13.002], [1.671, 3.718, -13.0], [3.986, 2.376, -13.005], [1.605, 1.026, -12.981], [-0.021, 3.642, -10.79], [2.51, 2.147, -10.796], [-0.048, 1.135, -10.86], [-2.599, 2.137, -10.726], [3.124, 3.617, -9.785], [1.532, 0.938, -9.782], [3.136, 3.624, -7.834], [1.558, 0.907, -7.839], [-0.01, 3.624, -8.163], [-1.554, 2.737, -7.279], [-0.011, -0.041, -7.274], [1.532, 2.738, -7.271], [-1.562, 2.731, -5.388], [-0.006, -0.022, -5.386], [1.55, 2.73, -5.384], [-3.15, 3.629, -4.811], [-1.578, 0.906, -4.811], [-0.006, 3.629, -4.784], [-3.145, 3.632, -2.846], [-1.573, 0.908, -2.846], [0.0, 3.632, -2.846], [-1.573, 2.724, -2.178], [0.0, 0.0, -2.178], [1.573, 2.724, -2.178], [-1.573, 2.724, -0.286], [0.0, 0.0, -0.286], [1.573, 2.724, -0.286], [-3.145, 3.632, 0.286], [-1.573, 0.908, 0.286], [0.0, 3.632, 0.286], [-3.145, 3.632, 2.252], [-1.573, 0.908, 2.252], [0.0, 3.632, 2.252], [-1.573, 2.724, 2.919], [0.0, 0.0, 2.919], [1.573, 2.724, 2.919], [-1.558, 2.71, 4.809], [0.013, -0.013, 4.817], [1.586, 2.712, 4.81], [-3.125, 3.62, 5.384], [-1.561, 0.894, 5.392], [0.014, 3.615, 5.391], [-3.099, 3.611, 7.341], [3.166, 3.604, 7.357], [0.026, 3.593, 7.354], [0.047, -0.024, 7.972], [1.596, 2.691, 8.032], [-1.546, 2.688, 8.035], [-4.642, 2.7, 9.839], [1.569, 2.714, 9.939], [-1.522, 2.621, 9.946], [-0.003, 3.65, 10.452], [3.216, 3.505, 10.437], [1.644, 0.882, 10.527], [-1.487, 4.48, 12.08], [-3.51, 3.301, 12.481], [-1.382, 1.656, 12.605], [0.81, 3.309, 12.665], [4.321, 2.909, 14.664], [1.938, 1.633, 14.61], [-0.612, 2.938, 14.742], [-2.786, 1.676, 14.751], [-1.216, 4.373, 16.925], [-3.569, 2.991, 16.856], [-1.219, 1.606, 16.889], [1.136, 2.972, 16.869], [2.74, 2.925, 19.102], [0.369, 1.561, 19.096], [-1.981, 2.92, 19.096], [0.382, 4.285, 19.079]]}}, {"contact_face": "(001)", "contact_strains_percent": [1.5, -2.4], "area_angstrom2": 42.8, "formula": "Al20Ga20N46Pt24V24", "electron_barrier_eV": 2.89, "hole_barrier_eV": 1.29, "interface_energy_J_per_m2": 0.89, "rough_electron_barrier_at_the_opposite_face_eV": 1.41, "k_mesh": [6, 4, 1], "largest_force_eV_per_angstrom": 0.242, "relaxation_settled": true, "thickest_mixed_layer_angstrom": 0.0, "contact_atoms": 48, "contact_atoms_over_3.6_angstrom_from_the_semiconductors": 30, "structure_from_the_learned_potential": {"lattice_angstrom": [[4.718, 2.724, 0.0], [-6.291, 5.448, 0.0], [3.692, -0.906, 36.948]], "species": ["Pt", "Pt", "Pt", "Pt", "Pt", "Pt", "V", "V", "V", "V", "V", "V", "N", "N", "N", "N", "N", "N", "Ga", "Ga", "Ga", "Ga", "N", "N", "Ga", "N", "N", "N", "Al", "Al", "Al", "Al", "Al", "N", "N", "N", "N", "N", "Ga", "Ga", "Ga", "Ga", "Ga", "N", "N", "N", "N", "N", "Al", "Al", "Al", "Al", "Al", "N", "N", "N", "N", "N", "Ga", "Ga", "Ga", "Ga", "Ga", "N", "N", "N", "N", "N", "Al", "Al", "Al", "Al", "Al", "N", "N", "N", "N", "N", "Ga", "Ga", "Ga", "Ga", "Ga", "N", "N", "N", "N", "N", "Al", "Al", "Al", "Al", "Al", "N", "N", "N", "N", "N", "Pt", "Pt", "Pt", "Pt", "Pt", "Pt", "V", "V", "V", "V", "V", "V", "Pt", "Pt", "Pt", "Pt", "Pt", "Pt", "V", "V", "V", "V", "V", "V", "Pt", "Pt", "Pt", "Pt", "Pt", "Pt", "V", "V", "V", "V", "V", "V"], "cartesian_positions_angstrom": [[3.747, 2.458, -12.896], [-2.29, 2.018, -12.895], [0.075, 3.367, -12.837], [1.379, 1.108, -12.832], [-3.607, 4.292, -12.808], [-1.234, 5.629, -12.806], [1.852, 2.895, -10.736], [-0.414, 1.586, -10.708], [0.535, 5.21, -10.707], [-3.095, 6.048, -10.701], [-1.757, 3.892, -10.69], [-5.383, 4.722, -10.687], [-2.29, 2.004, -10.397], [3.725, 2.478, -10.375], [0.057, 3.41, -9.918], [1.4, 1.081, -9.914], [-3.562, 4.201, -9.873], [-1.294, 5.722, -9.874], [1.563, 0.92, -7.96], [0.006, 3.615, -7.962], [-1.546, 6.273, -7.955], [-3.202, 3.696, -7.955], [-1.603, 2.745, -7.318], [-1.566, 8.132, -7.315], [3.153, 3.631, -7.862], [1.578, 2.726, -7.285], [0.027, 5.416, -7.26], [-3.158, 5.486, -7.259], [-3.146, 5.458, -5.365], [-1.58, 2.735, -5.381], [0.009, 5.44, -5.366], [0.008, -0.014, -5.38], [1.571, 2.722, -5.368], [-4.725, 6.356, -4.822], [-3.145, 3.636, -4.819], [-1.567, 6.352, -4.818], [3.15, 3.633, -4.842], [-0.003, 3.624, -4.822], [-4.718, 6.356, -2.846], [-3.145, 3.632, -2.846], [-1.573, 6.356, -2.846], [3.145, 3.632, -2.846], [0.0, 3.632, -2.846], [-3.145, 5.448, -2.178], [-1.573, 2.724, -2.178], [0.0, 5.448, -2.178], [0.0, 0.0, -2.178], [1.573, 2.724, -2.178], [-3.145, 5.448, -0.286], [-1.573, 2.724, -0.286], [0.0, 5.448, -0.286], [0.0, 0.0, -0.286], [1.573, 2.724, -0.286], [-4.718, 6.356, 0.286], [-3.145, 3.632, 0.286], [-1.573, 6.356, 0.286], [3.145, 3.632, 0.286], [0.0, 3.632, 0.286], [-4.718, 6.356, 2.252], [-3.145, 3.632, 2.252], [-1.573, 6.356, 2.252], [3.145, 3.632, 2.252], [0.0, 3.632, 2.252], [-3.145, 5.448, 2.919], [-1.573, 2.724, 2.919], [0.0, 5.448, 2.919], [0.0, 0.0, 2.919], [1.573, 2.724, 2.919], [-3.145, 5.449, 4.816], [-1.571, 2.724, 4.813], [0.002, 5.448, 4.816], [0.001, 0.001, 4.813], [1.573, 2.724, 4.816], [-4.72, 6.355, 5.388], [-3.143, 3.631, 5.385], [-1.572, 6.358, 5.384], [3.147, 3.632, 5.386], [-0.001, 3.63, 5.388], [3.148, 3.633, 7.35], [-1.571, 6.359, 7.349], [-3.142, 3.633, 7.349], [-0.0, 3.629, 7.355], [1.57, 0.91, 7.355], [-3.144, 5.451, 7.997], [0.002, 5.448, 7.997], [1.579, 2.728, 8.004], [-1.577, 2.72, 8.023], [4.712, 2.723, 8.023], [-3.138, 5.462, 9.897], [0.017, 5.446, 9.898], [1.585, 2.729, 9.905], [-1.565, 2.738, 9.931], [-6.273, 5.445, 9.931], [1.579, 0.922, 10.4], [0.017, 3.628, 10.402], [-3.155, 3.654, 10.436], [-1.557, 6.334, 10.436], [3.145, 3.628, 10.504], [1.43, 1.085, 12.532], [0.084, 3.416, 12.532], [-1.239, 5.711, 12.535], [-3.534, 4.238, 12.537], [3.754, 2.501, 12.571], [-2.245, 1.995, 12.575], [-1.731, 3.855, 14.374], [-5.388, 4.741, 14.375], [-3.066, 6.086, 14.377], [0.595, 5.194, 14.378], [-0.389, 1.587, 14.381], [1.878, 2.896, 14.39], [0.095, 3.38, 16.357], [-1.215, 5.651, 16.352], [3.766, 2.472, 16.341], [-2.263, 2.018, 16.341], [-3.573, 4.287, 16.352], [1.407, 1.109, 16.357], [0.619, 5.194, 18.287], [-5.416, 4.737, 18.289], [-0.437, 1.557, 18.285], [-1.745, 3.83, 18.287], [-3.05, 6.104, 18.289], [1.933, 2.925, 18.285], [0.094, 3.378, 20.235], [-1.216, 5.648, 20.24], [3.764, 2.471, 20.242], [-2.264, 2.016, 20.238], [-3.575, 4.286, 20.238], [1.404, 1.109, 20.236], [0.619, 5.185, 22.19], [-5.41, 4.739, 22.186], [-0.436, 1.567, 22.191], [-1.739, 3.821, 22.189], [-3.056, 6.098, 22.185], [1.92, 2.929, 22.19]]}, "structure_relaxed_in_r2scan": {"lattice_angstrom": [[4.718, 2.724, 0.0], [-6.291, 5.448, 0.0], [3.696, -0.9, 36.946]], "species": ["Pt", "Pt", "Pt", "Pt", "Pt", "Pt", "V", "V", "V", "V", "V", "V", "N", "N", "N", "N", "N", "N", "Ga", "Ga", "Ga", "Ga", "N", "N", "Ga", "N", "N", "N", "Al", "Al", "Al", "Al", "Al", "N", "N", "N", "N", "N", "Ga", "Ga", "Ga", "Ga", "Ga", "N", "N", "N", "N", "N", "Al", "Al", "Al", "Al", "Al", "N", "N", "N", "N", "N", "Ga", "Ga", "Ga", "Ga", "Ga", "N", "N", "N", "N", "N", "Al", "Al", "Al", "Al", "Al", "N", "N", "N", "N", "N", "Ga", "Ga", "Ga", "Ga", "Ga", "N", "N", "N", "N", "N", "Al", "Al", "Al", "Al", "Al", "N", "N", "N", "N", "N", "Pt", "Pt", "Pt", "Pt", "Pt", "Pt", "V", "V", "V", "V", "V", "V", "Pt", "Pt", "Pt", "Pt", "Pt", "Pt", "V", "V", "V", "V", "V", "V", "Pt", "Pt", "Pt", "Pt", "Pt", "Pt", "V", "V", "V", "V", "V", "V"], "cartesian_positions_angstrom": [[3.735, 2.453, -12.927], [-2.299, 2.01, -12.929], [0.069, 3.356, -12.868], [1.366, 1.107, -12.871], [-3.618, 4.293, -12.849], [-1.238, 5.618, -12.85], [1.823, 2.875, -10.737], [-0.405, 1.582, -10.697], [0.479, 5.218, -10.755], [-3.106, 5.988, -10.756], [-1.738, 3.934, -10.742], [-5.327, 4.702, -10.743], [-2.303, 2.013, -10.652], [3.734, 2.453, -10.638], [0.045, 3.437, -9.874], [1.424, 1.048, -9.877], [-3.541, 4.153, -9.86], [-1.322, 5.757, -9.858], [1.563, 0.917, -7.931], [0.003, 3.619, -7.93], [-1.548, 6.285, -7.938], [-3.195, 3.69, -7.939], [-1.608, 2.744, -7.313], [-1.572, 8.132, -7.312], [3.154, 3.636, -7.977], [1.583, 2.73, -7.276], [0.025, 5.426, -7.25], [-3.153, 5.48, -7.25], [-3.146, 5.456, -5.364], [-1.582, 2.726, -5.394], [0.007, 5.443, -5.364], [-0.002, -0.009, -5.393], [1.577, 2.727, -5.378], [-4.726, 6.357, -4.816], [-3.144, 3.636, -4.809], [-1.568, 6.356, -4.809], [3.15, 3.634, -4.823], [-0.003, 3.625, -4.816], [-4.718, 6.356, -2.846], [-3.145, 3.632, -2.846], [-1.573, 6.356, -2.846], [3.145, 3.632, -2.846], [0.0, 3.632, -2.846], [-3.145, 5.448, -2.178], [-1.573, 2.724, -2.178], [0.0, 5.448, -2.178], [0.0, 0.0, -2.178], [1.573, 2.724, -2.178], [-3.145, 5.448, -0.286], [-1.573, 2.724, -0.286], [0.0, 5.448, -0.286], [0.0, 0.0, -0.286], [1.573, 2.724, -0.286], [-4.718, 6.356, 0.286], [-3.145, 3.632, 0.286], [-1.573, 6.356, 0.286], [3.145, 3.632, 0.286], [0.0, 3.632, 0.286], [-4.718, 6.356, 2.252], [-3.145, 3.632, 2.252], [-1.573, 6.356, 2.252], [3.145, 3.632, 2.252], [0.0, 3.632, 2.252], [-3.145, 5.448, 2.919], [-1.573, 2.724, 2.919], [0.0, 5.448, 2.919], [0.0, 0.0, 2.919], [1.573, 2.724, 2.919], [-3.145, 5.449, 4.82], [-1.572, 2.724, 4.817], [0.001, 5.448, 4.82], [0.0, 0.001, 4.817], [1.573, 2.724, 4.82], [-4.72, 6.356, 5.382], [-3.143, 3.632, 5.381], [-1.572, 6.359, 5.381], [3.147, 3.633, 5.384], [-0.001, 3.631, 5.382], [3.148, 3.635, 7.354], [-1.57, 6.36, 7.352], [-3.142, 3.635, 7.351], [-0.0, 3.629, 7.352], [1.569, 0.911, 7.353], [-3.146, 5.455, 7.991], [0.004, 5.446, 7.99], [1.577, 2.728, 7.998], [-1.575, 2.724, 8.016], [4.716, 2.724, 8.017], [-3.14, 5.466, 9.894], [0.017, 5.446, 9.893], [1.585, 2.733, 9.903], [-1.566, 2.738, 9.926], [-6.277, 5.449, 9.928], [1.577, 0.928, 10.414], [0.018, 3.628, 10.412], [-3.159, 3.664, 10.422], [-1.552, 6.33, 10.424], [3.143, 3.633, 10.485], [1.426, 1.079, 12.551], [0.078, 3.409, 12.549], [-1.251, 5.711, 12.536], [-3.537, 4.222, 12.535], [3.743, 2.496, 12.623], [-2.254, 1.978, 12.621], [-1.731, 3.848, 14.355], [-5.392, 4.731, 14.361], [-3.071, 6.076, 14.363], [0.594, 5.191, 14.37], [-0.384, 1.588, 14.37], [1.872, 2.89, 14.388], [0.088, 3.374, 16.36], [-1.223, 5.644, 16.355], [3.76, 2.465, 16.343], [-2.27, 2.011, 16.345], [-3.579, 4.28, 16.351], [1.401, 1.101, 16.361], [0.618, 5.189, 18.276], [-5.417, 4.733, 18.277], [-0.438, 1.557, 18.275], [-1.746, 3.827, 18.278], [-3.054, 6.1, 18.278], [1.926, 2.924, 18.272], [0.09, 3.374, 20.224], [-1.219, 5.643, 20.221], [3.76, 2.466, 20.22], [-2.27, 2.012, 20.217], [-3.58, 4.282, 20.216], [1.4, 1.104, 20.218], [0.619, 5.191, 22.176], [-5.411, 4.74, 22.172], [-0.435, 1.557, 22.181], [-1.746, 3.822, 22.176], [-3.057, 6.1, 22.172], [1.92, 2.923, 22.175]]}}, {"contact_face": "(001)", "contact_strains_percent": [5.2, -3.2], "area_angstrom2": 51.4, "formula": "Al24Ga24N55Pt21V27", "electron_barrier_eV": 1.25, "hole_barrier_eV": 2.93, "interface_energy_J_per_m2": 0.68, "rough_electron_barrier_at_the_opposite_face_eV": 1.75, "k_mesh": [4, 4, 1], "largest_force_eV_per_angstrom": 0.087, "relaxation_settled": true, "thickest_mixed_layer_angstrom": 0.1, "contact_atoms": 48, "contact_atoms_over_3.6_angstrom_from_the_semiconductors": 28, "structure_from_the_learned_potential": {"lattice_angstrom": [[-3.145, 5.448, 0.0], [-6.291, -5.448, 0.0], [0.269, 3.314, 34.867]], "species": ["Pt", "Pt", "Pt", "Pt", "Pt", "Pt", "Pt", "V", "V", "V", "V", "V", "V", "V", "N", "N", "N", "N", "N", "N", "N", "Ga", "Ga", "Ga", "Ga", "Ga", "N", "N", "Ga", "N", "N", "N", "N", "Al", "Al", "Al", "Al", "Al", "Al", "N", "N", "N", "N", "N", "N", "Ga", "Ga", "Ga", "Ga", "Ga", "Ga", "N", "N", "N", "N", "N", "N", "Al", "Al", "Al", "Al", "Al", "Al", "N", "N", "N", "N", "N", "N", "Ga", "Ga", "Ga", "Ga", "Ga", "Ga", "N", "N", "N", "N", "N", "N", "Al", "Al", "Al", "Al", "Al", "Al", "N", "N", "N", "N", "N", "N", "Ga", "Ga", "Ga", "Ga", "Ga", "Ga", "N", "N", "N", "N", "N", "N", "Al", "Al", "Al", "Al", "Al", "Al", "N", "N", "N", "N", "N", "N", "V", "V", "V", "V", "V", "V", "Pt", "Pt", "Pt", "Pt", "Pt", "Pt", "Pt", "V", "V", "V", "V", "V", "V", "V", "Pt", "Pt", "Pt", "Pt", "Pt", "Pt", "Pt", "V", "V", "V", "V", "V", "V", "V"], "cartesian_positions_angstrom": [[-7.798, 0.886, -12.863], [-5.539, -0.662, -12.868], [-6.915, -3.02, -12.872], [-2.861, 4.026, -12.834], [-4.181, 1.685, -12.822], [-1.981, 0.082, -12.828], [-3.3, -2.257, -12.827], [-5.036, -2.621, -10.748], [-7.443, -1.056, -10.726], [-6.458, -4.99, -10.739], [-6.024, 1.333, -10.715], [-3.672, -0.279, -10.707], [-2.527, 2.044, -10.691], [-4.675, 3.624, -10.693], [-6.914, -2.999, -10.516], [-5.563, -0.682, -10.52], [-7.82, 0.888, -9.943], [-1.896, 0.238, -9.878], [-2.901, 3.92, -9.894], [-4.276, 1.509, -9.865], [-3.294, -2.153, -9.882], [-7.861, 0.902, -7.975], [-3.114, 3.662, -7.949], [-3.165, -1.85, -7.937], [-1.605, 0.805, -7.959], [-4.654, 0.989, -7.952], [-6.255, 0.028, -7.329], [-1.573, 2.67, -7.326], [-6.295, -1.816, -7.848], [-4.736, -2.744, -7.28], [-6.273, -5.435, -7.276], [-3.183, -0.034, -7.26], [-4.7, 2.78, -7.256], [-6.28, 0.013, -5.383], [-4.712, 2.74, -5.364], [-4.718, -2.731, -5.363], [-3.156, -0.008, -5.366], [-7.869, -2.743, -5.383], [0.006, 0.002, -5.376], [-7.857, 0.904, -4.823], [-3.152, -1.821, -4.812], [-6.298, -1.814, -4.845], [-4.719, 0.916, -4.819], [-3.133, 3.632, -4.821], [-1.575, 0.899, -4.822], [-7.864, 0.908, -2.846], [-3.145, -1.816, -2.846], [-6.291, -1.816, -2.846], [-4.718, 0.908, -2.846], [-3.145, 3.632, -2.846], [-1.573, 0.908, -2.846], [-6.291, 0.0, -2.178], [-4.718, 2.724, -2.178], [-4.718, -2.724, -2.178], [-3.145, 0.0, -2.178], [-7.864, -2.724, -2.178], [0.0, 0.0, -2.178], [-6.291, 0.0, -0.286], [-4.718, 2.724, -0.286], [-4.718, -2.724, -0.286], [-3.145, 0.0, -0.286], [-7.864, -2.724, -0.286], [0.0, 0.0, -0.286], [-7.864, 0.908, 0.286], [-3.145, -1.816, 0.286], [-6.291, -1.816, 0.286], [-4.718, 0.908, 0.286], [-3.145, 3.632, 0.286], [-1.573, 0.908, 0.286], [-7.864, 0.908, 2.252], [-3.145, -1.816, 2.252], [-6.291, -1.816, 2.252], [-4.718, 0.908, 2.252], [-3.145, 3.632, 2.252], [-1.573, 0.908, 2.252], [-6.291, 0.0, 2.919], [-4.718, 2.724, 2.919], [-4.718, -2.724, 2.919], [-3.145, 0.0, 2.919], [-7.864, -2.724, 2.919], [0.0, 0.0, 2.919], [-6.29, 0.0, 4.801], [-4.719, 2.724, 4.802], [-4.715, -2.724, 4.8], [-3.146, 0.0, 4.802], [-7.86, -2.723, 4.804], [0.002, 0.001, 4.804], [-7.86, 0.91, 5.402], [-3.149, -1.816, 5.399], [-6.283, -1.815, 5.399], [-4.721, 0.906, 5.394], [-3.147, 3.631, 5.387], [-1.574, 0.907, 5.388], [-3.149, 3.632, 7.331], [-4.728, 0.906, 7.339], [-3.154, -1.813, 7.346], [-1.576, 0.91, 7.333], [-6.271, -1.812, 7.346], [-7.857, 0.911, 7.352], [-7.852, -2.713, 7.994], [-6.291, -5.448, 8.006], [-4.73, 2.721, 8.019], [-3.155, 0.005, 8.028], [-6.292, -0.003, 8.056], [-4.709, -2.728, 8.076], [-7.834, -2.696, 9.85], [-0.01, -0.006, 9.872], [-4.744, 2.715, 9.884], [-3.159, 0.036, 9.899], [-6.296, -0.003, 9.94], [-4.692, -2.732, 9.966], [-3.145, 3.593, 10.378], [-1.569, 0.956, 10.38], [-4.738, 0.921, 10.51], [-6.272, -1.83, 10.525], [-7.883, 0.882, 10.529], [-3.123, -1.784, 10.541], [-3.333, 3.807, 12.248], [-1.387, 0.749, 12.257], [-8.18, 0.262, 12.349], [-2.791, -1.2, 12.365], [-4.768, 0.59, 12.423], [-6.24, -1.512, 12.435], [-5.758, -3.559, 14.199], [-5.249, 2.615, 14.216], [-7.999, -2.014, 14.262], [-3.014, 1.074, 14.28], [-4.393, -1.264, 14.353], [-6.615, 0.326, 14.372], [-0.79, -0.468, 14.506], [-3.493, 2.98, 16.229], [-1.226, 1.532, 16.228], [-8.409, -0.084, 16.252], [-4.815, 0.676, 16.261], [-2.611, -0.854, 16.254], [-6.196, -1.625, 16.257], [-3.939, -3.19, 16.206], [-0.788, -0.469, 18.182], [-7.979, -2.026, 18.18], [-5.728, -3.581, 18.171], [-5.284, 2.643, 18.162], [-3.031, 1.088, 18.183], [-6.627, 0.309, 18.189], [-4.384, -1.248, 18.199], [-3.502, 3.036, 20.121], [-1.237, 1.474, 20.121], [-8.428, -0.081, 20.122], [-4.844, 0.71, 20.127], [-2.577, -0.866, 20.121], [-6.194, -1.633, 20.121], [-3.927, -3.206, 20.123]]}, "structure_relaxed_in_r2scan": {"lattice_angstrom": [[-3.145, 5.448, 0.0], [-6.291, -5.448, 0.0], [0.298, 3.307, 34.832]], "species": ["Pt", "Pt", "Pt", "Pt", "Pt", "Pt", "Pt", "V", "V", "V", "V", "V", "V", "V", "N", "N", "N", "N", "N", "N", "N", "Ga", "Ga", "Ga", "Ga", "Ga", "N", "N", "Ga", "N", "N", "N", "N", "Al", "Al", "Al", "Al", "Al", "Al", "N", "N", "N", "N", "N", "N", "Ga", "Ga", "Ga", "Ga", "Ga", "Ga", "N", "N", "N", "N", "N", "N", "Al", "Al", "Al", "Al", "Al", "Al", "N", "N", "N", "N", "N", "N", "Ga", "Ga", "Ga", "Ga", "Ga", "Ga", "N", "N", "N", "N", "N", "N", "Al", "Al", "Al", "Al", "Al", "Al", "N", "N", "N", "N", "N", "N", "Ga", "Ga", "Ga", "Ga", "Ga", "Ga", "N", "N", "N", "N", "N", "N", "Al", "Al", "Al", "Al", "Al", "Al", "N", "N", "N", "N", "N", "N", "V", "V", "V", "V", "V", "V", "Pt", "Pt", "Pt", "Pt", "Pt", "Pt", "Pt", "V", "V", "V", "V", "V", "V", "V", "Pt", "Pt", "Pt", "Pt", "Pt", "Pt", "Pt", "V", "V", "V", "V", "V", "V", "V"], "cartesian_positions_angstrom": [[-7.8, 0.887, -12.896], [-5.549, -0.673, -12.916], [-6.908, -3.021, -12.924], [-2.85, 4.025, -12.864], [-4.18, 1.674, -12.83], [-1.979, 0.086, -12.843], [-3.304, -2.265, -12.857], [-5.015, -2.604, -10.741], [-7.394, -1.141, -10.673], [-6.402, -5.033, -10.72], [-6.038, 1.381, -10.696], [-3.628, -0.267, -10.75], [-2.535, 1.993, -10.72], [-4.668, 3.633, -10.767], [-6.904, -3.035, -10.713], [-5.54, -0.671, -10.731], [-7.807, 0.887, -9.898], [-1.849, 0.267, -9.859], [-2.912, 3.874, -9.891], [-4.283, 1.436, -9.839], [-3.266, -2.125, -9.862], [-7.853, 0.913, -7.937], [-3.12, 3.647, -7.947], [-3.17, -1.846, -7.92], [-1.6, 0.819, -7.942], [-4.667, 0.978, -7.93], [-6.254, 0.026, -7.309], [-1.573, 2.671, -7.317], [-6.309, -1.807, -8.027], [-4.754, -2.725, -7.27], [-6.274, -5.444, -7.269], [-3.176, -0.031, -7.249], [-4.704, 2.776, -7.247], [-6.282, 0.005, -5.4], [-4.715, 2.738, -5.367], [-4.732, -2.723, -5.383], [-3.154, -0.007, -5.366], [-7.86, -2.737, -5.406], [0.005, -0.0, -5.379], [-7.859, 0.907, -4.809], [-3.155, -1.821, -4.796], [-6.301, -1.811, -4.814], [-4.719, 0.915, -4.801], [-3.134, 3.631, -4.805], [-1.574, 0.901, -4.806], [-7.864, 0.908, -2.846], [-3.145, -1.816, -2.846], [-6.291, -1.816, -2.846], [-4.718, 0.908, -2.846], [-3.145, 3.632, -2.846], [-1.573, 0.908, -2.846], [-6.291, 0.0, -2.178], [-4.718, 2.724, -2.178], [-4.718, -2.724, -2.178], [-3.145, 0.0, -2.178], [-7.864, -2.724, -2.178], [0.0, 0.0, -2.178], [-6.291, 0.0, -0.286], [-4.718, 2.724, -0.286], [-4.718, -2.724, -0.286], [-3.145, 0.0, -0.286], [-7.864, -2.724, -0.286], [0.0, 0.0, -0.286], [-7.864, 0.908, 0.286], [-3.145, -1.816, 0.286], [-6.291, -1.816, 0.286], [-4.718, 0.908, 0.286], [-3.145, 3.632, 0.286], [-1.573, 0.908, 0.286], [-7.864, 0.908, 2.252], [-3.145, -1.816, 2.252], [-6.291, -1.816, 2.252], [-4.718, 0.908, 2.252], [-3.145, 3.632, 2.252], [-1.573, 0.908, 2.252], [-6.291, 0.0, 2.919], [-4.718, 2.724, 2.919], [-4.718, -2.724, 2.919], [-3.145, 0.0, 2.919], [-7.864, -2.724, 2.919], [0.0, 0.0, 2.919], [-6.292, -0.001, 4.81], [-4.721, 2.724, 4.81], [-4.717, -2.725, 4.808], [-3.149, -0.0, 4.81], [-7.862, -2.723, 4.812], [-0.001, 0.0, 4.812], [-7.862, 0.91, 5.394], [-3.15, -1.817, 5.393], [-6.285, -1.816, 5.395], [-4.724, 0.908, 5.387], [-3.148, 3.629, 5.383], [-1.577, 0.908, 5.381], [-3.149, 3.628, 7.34], [-4.735, 0.907, 7.344], [-3.156, -1.814, 7.354], [-1.579, 0.91, 7.337], [-6.269, -1.815, 7.356], [-7.86, 0.911, 7.356], [-7.851, -2.715, 7.984], [-6.295, -5.448, 7.981], [-4.729, 2.721, 8.008], [-3.159, 0.008, 8.002], [-6.296, -0.004, 8.039], [-4.708, -2.731, 8.067], [-7.832, -2.702, 9.864], [-0.016, -0.009, 9.862], [-4.751, 2.721, 9.897], [-3.169, 0.037, 9.891], [-6.309, -0.004, 9.945], [-4.68, -2.746, 9.988], [-3.141, 3.596, 10.362], [-1.575, 0.949, 10.362], [-4.75, 0.926, 10.483], [-6.265, -1.834, 10.51], [-7.896, 0.869, 10.51], [-3.119, -1.769, 10.524], [-3.325, 3.797, 12.227], [-1.391, 0.751, 12.236], [-8.158, 0.208, 12.352], [-2.741, -1.165, 12.366], [-4.78, 0.568, 12.379], [-6.201, -1.495, 12.4], [-5.718, -3.579, 14.216], [-5.238, 2.606, 14.223], [-7.952, -2.038, 14.227], [-3.01, 1.065, 14.259], [-4.377, -1.275, 14.35], [-6.588, 0.313, 14.393], [-0.76, -0.476, 14.455], [-3.454, 2.97, 16.182], [-1.204, 1.518, 16.182], [-8.388, -0.1, 16.227], [-4.744, 0.647, 16.247], [-2.58, -0.868, 16.219], [-6.205, -1.628, 16.238], [-3.914, -3.191, 16.167], [-0.762, -0.48, 18.161], [-7.954, -2.035, 18.14], [-5.71, -3.592, 18.118], [-5.25, 2.629, 18.106], [-2.996, 1.074, 18.134], [-6.599, 0.299, 18.144], [-4.357, -1.262, 18.156], [-3.467, 3.015, 20.092], [-1.206, 1.467, 20.097], [-8.402, -0.085, 20.085], [-4.799, 0.703, 20.082], [-2.551, -0.884, 20.079], [-6.171, -1.648, 20.079], [-3.902, -3.218, 20.084]]}}, {"contact_face": "(001)", "contact_strains_percent": [2.5, 1.5], "area_angstrom2": 60.0, "formula": "Al28Ga28N63Pt32V32", "electron_barrier_eV": 3.09, "hole_barrier_eV": 1.1, "interface_energy_J_per_m2": 1.19, "rough_electron_barrier_at_the_opposite_face_eV": 0.32, "k_mesh": [6, 2, 1], "largest_force_eV_per_angstrom": 0.103, "relaxation_settled": true, "thickest_mixed_layer_angstrom": 0.5, "contact_atoms": 64, "contact_atoms_over_3.6_angstrom_from_the_semiconductors": 40, "structure_from_the_learned_potential": {"lattice_angstrom": [[4.718, 2.724, 0.0], [-7.864, 8.172, 0.0], [0.765, 2.977, 36.751]], "species": ["Pt", "Pt", "Pt", "Pt", "Pt", "Pt", "Pt", "Pt", "V", "V", "V", "V", "V", "V", "V", "N", "N", "N", "N", "N", "N", "N", "V", "Ga", "Ga", "Ga", "Ga", "N", "N", "N", "Ga", "N", "N", "N", "N", "Ga", "Ga", "Al", "Al", "Al", "Al", "Al", "Al", "Al", "N", "N", "N", "N", "N", "N", "N", "Ga", "Ga", "Ga", "Ga", "Ga", "Ga", "Ga", "N", "N", "N", "N", "N", "N", "N", "Al", "Al", "Al", "Al", "Al", "Al", "Al", "N", "N", "N", "N", "N", "N", "N", "Ga", "Ga", "Ga", "Ga", "Ga", "Ga", "Ga", "N", "N", "N", "N", "N", "N", "N", "Al", "Al", "Al", "Al", "Al", "Al", "Al", "N", "N", "N", "N", "N", "N", "N", "Ga", "Ga", "Ga", "Ga", "Ga", "Ga", "Ga", "N", "N", "N", "N", "N", "N", "N", "Al", "Al", "Al", "Al", "Al", "Al", "Al", "N", "N", "N", "N", "N", "N", "N", "Pt", "Pt", "Pt", "Pt", "Pt", "Pt", "Pt", "Pt", "V", "V", "V", "V", "V", "V", "V", "V", "Pt", "Pt", "Pt", "Pt", "Pt", "Pt", "Pt", "Pt", "V", "V", "V", "V", "V", "V", "V", "V", "Pt", "Pt", "Pt", "Pt", "Pt", "Pt", "Pt", "Pt", "V", "V", "V", "V", "V", "V", "V", "V"], "cartesian_positions_angstrom": [[-2.282, 8.606, -12.952], [-4.661, 7.278, -13.014], [-0.872, 6.23, -12.934], [-3.234, 4.905, -12.951], [0.485, 3.857, -12.86], [1.854, 1.485, -12.868], [4.222, 2.832, -12.864], [-1.877, 2.494, -12.84], [-3.198, 6.985, -10.884], [-6.376, 7.485, -10.883], [-1.532, 4.588, -10.802], [0.183, 7.222, -10.776], [-0.007, 1.86, -10.772], [-4.618, 10.031, -10.661], [1.619, 4.54, -10.614], [-3.176, 9.064, -9.945], [-1.518, 6.296, -9.894], [-4.761, 6.376, -9.948], [1.576, 0.992, -9.93], [0.019, 3.626, -9.924], [3.132, 3.628, -9.898], [-3.112, 3.571, -9.894], [-1.607, 8.156, -9.461], [1.548, 0.935, -7.984], [-3.136, 3.596, -7.948], [0.018, 3.597, -7.967], [3.126, 3.662, -7.932], [-1.58, 8.166, -7.414], [1.583, 2.72, -7.281], [-1.561, 2.738, -7.278], [-4.59, 6.434, -7.908], [-0.007, 0.056, -7.271], [0.046, 5.4, -7.257], [-4.757, 8.196, -7.266], [-3.146, 5.408, -7.262], [-1.536, 6.182, -7.87], [-3.278, 9.188, -7.879], [-4.733, 8.18, -5.354], [-3.146, 5.433, -5.35], [-1.575, 8.17, -5.41], [-1.564, 2.724, -5.37], [0.018, 5.431, -5.354], [-0.0, 0.02, -5.36], [1.575, 2.725, -5.373], [-6.292, 9.083, -4.815], [-4.727, 6.351, -4.851], [-3.14, 9.078, -4.855], [-3.141, 3.628, -4.816], [-1.57, 6.36, -4.853], [3.143, 3.633, -4.821], [0.003, 3.626, -4.814], [-6.291, 9.08, -2.846], [-4.718, 6.356, -2.846], [-3.145, 9.08, -2.846], [-3.145, 3.632, -2.846], [-1.573, 6.356, -2.846], [3.145, 3.632, -2.846], [0.0, 3.632, -2.846], [-4.718, 8.172, -2.178], [-3.145, 5.448, -2.178], [-1.573, 8.172, -2.178], [-1.573, 2.724, -2.178], [0.0, 5.448, -2.178], [0.0, 0.0, -2.178], [1.573, 2.724, -2.178], [-4.718, 8.172, -0.286], [-3.145, 5.448, -0.286], [-1.573, 8.172, -0.286], [-1.573, 2.724, -0.286], [0.0, 5.448, -0.286], [0.0, 0.0, -0.286], [1.573, 2.724, -0.286], [-6.291, 9.08, 0.286], [-4.718, 6.356, 0.286], [-3.145, 9.08, 0.286], [-3.145, 3.632, 0.286], [-1.573, 6.356, 0.286], [3.145, 3.632, 0.286], [0.0, 3.632, 0.286], [-6.291, 9.08, 2.252], [-4.718, 6.356, 2.252], [-3.145, 9.08, 2.252], [-3.145, 3.632, 2.252], [-1.573, 6.356, 2.252], [3.145, 3.632, 2.252], [0.0, 3.632, 2.252], [-4.718, 8.172, 2.919], [-3.145, 5.448, 2.919], [-1.573, 8.172, 2.919], [-1.573, 2.724, 2.919], [0.0, 5.448, 2.919], [0.0, 0.0, 2.919], [1.573, 2.724, 2.919], [-4.717, 8.172, 4.818], [-3.145, 5.45, 4.817], [-1.572, 8.173, 4.816], [-1.571, 2.724, 4.815], [0.001, 5.449, 4.815], [0.002, -0.0, 4.815], [1.575, 2.722, 4.816], [-6.291, 9.077, 5.389], [-4.721, 6.356, 5.389], [-3.144, 9.08, 5.391], [-3.145, 3.633, 5.38], [-1.572, 6.358, 5.384], [3.148, 3.631, 5.385], [0.002, 3.631, 5.38], [0.005, 3.629, 7.344], [-3.146, 3.638, 7.344], [3.148, 3.634, 7.35], [-1.57, 6.358, 7.35], [-6.291, 9.075, 7.357], [-4.723, 6.359, 7.357], [-3.144, 9.081, 7.359], [-1.575, 2.73, 7.996], [-3.146, 5.455, 7.997], [0.003, 5.444, 7.997], [1.578, 2.721, 7.997], [-4.714, 8.175, 8.012], [4.713, 2.723, 8.029], [-1.577, 8.169, 8.029], [-1.573, 2.746, 9.897], [-3.138, 5.463, 9.896], [1.59, 2.721, 9.897], [0.02, 5.435, 9.899], [-4.704, 8.178, 9.914], [0.003, 0.014, 9.941], [-1.558, 8.165, 9.941], [-3.155, 3.657, 10.405], [0.018, 3.608, 10.406], [-4.711, 6.367, 10.412], [-6.276, 9.078, 10.412], [3.128, 3.662, 10.445], [-1.555, 6.324, 10.448], [-3.146, 9.077, 10.499], [-3.421, 4.039, 12.52], [0.223, 3.177, 12.52], [-4.825, 6.466, 12.535], [-6.243, 8.923, 12.535], [2.67, 4.384, 12.535], [-1.149, 5.552, 12.534], [-3.85, 10.217, 12.586], [-2.504, 7.886, 12.584], [-1.61, 3.606, 14.31], [0.754, 4.96, 14.311], [-0.219, 1.259, 14.311], [-0.584, 7.34, 14.31], [2.085, 2.581, 14.318], [-3.006, 5.949, 14.317], [-6.67, 7.035, 14.313], [-4.419, 8.335, 14.325], [-2.491, 7.859, 16.245], [-3.866, 10.241, 16.245], [2.622, 4.453, 16.259], [-3.473, 4.113, 16.264], [-4.85, 6.496, 16.267], [-6.227, 8.88, 16.266], [0.262, 3.092, 16.266], [-1.114, 5.475, 16.256], [-6.729, 7.004, 18.156], [-0.235, 1.205, 18.154], [-1.612, 3.601, 18.146], [-2.982, 5.99, 18.148], [-4.356, 8.375, 18.156], [2.136, 2.576, 18.152], [0.751, 4.964, 18.148], [-0.633, 7.347, 18.149], [-2.489, 7.853, 20.062], [-3.87, 10.245, 20.076], [2.616, 4.458, 20.059], [-3.472, 4.111, 20.054], [-4.846, 6.49, 20.062], [-6.229, 8.883, 20.075], [0.256, 3.096, 20.044], [-1.115, 5.471, 20.051], [-6.695, 6.972, 21.954], [-0.242, 1.254, 21.988], [-1.606, 3.605, 22.008], [-2.957, 5.952, 21.998], [-4.367, 8.367, 21.975], [2.063, 2.647, 21.97], [0.733, 4.97, 21.992], [-0.6, 7.286, 21.976]]}, "structure_relaxed_in_r2scan": {"lattice_angstrom": [[4.718, 2.724, 0.0], [-7.864, 8.172, 0.0], [0.796, 2.948, 36.776]], "species": ["Pt", "Pt", "Pt", "Pt", "Pt", "Pt", "Pt", "Pt", "V", "V", "V", "V", "V", "V", "V", "N", "N", "N", "N", "N", "N", "N", "V", "Ga", "Ga", "Ga", "Ga", "N", "N", "N", "Ga", "N", "N", "N", "N", "Ga", "Ga", "Al", "Al", "Al", "Al", "Al", "Al", "Al", "N", "N", "N", "N", "N", "N", "N", "Ga", "Ga", "Ga", "Ga", "Ga", "Ga", "Ga", "N", "N", "N", "N", "N", "N", "N", "Al", "Al", "Al", "Al", "Al", "Al", "Al", "N", "N", "N", "N", "N", "N", "N", "Ga", "Ga", "Ga", "Ga", "Ga", "Ga", "Ga", "N", "N", "N", "N", "N", "N", "N", "Al", "Al", "Al", "Al", "Al", "Al", "Al", "N", "N", "N", "N", "N", "N", "N", "Ga", "Ga", "Ga", "Ga", "Ga", "Ga", "Ga", "N", "N", "N", "N", "N", "N", "N", "Al", "Al", "Al", "Al", "Al", "Al", "Al", "N", "N", "N", "N", "N", "N", "N", "Pt", "Pt", "Pt", "Pt", "Pt", "Pt", "Pt", "Pt", "V", "V", "V", "V", "V", "V", "V", "V", "Pt", "Pt", "Pt", "Pt", "Pt", "Pt", "Pt", "Pt", "V", "V", "V", "V", "V", "V", "V", "V", "Pt", "Pt", "Pt", "Pt", "Pt", "Pt", "Pt", "Pt", "V", "V", "V", "V", "V", "V", "V", "V"], "cartesian_positions_angstrom": [[-2.313, 8.63, -12.961], [-4.7, 7.306, -13.022], [-0.907, 6.272, -12.923], [-3.261, 4.947, -12.984], [0.44, 3.879, -12.856], [1.817, 1.52, -12.884], [4.197, 2.853, -12.927], [-1.92, 2.535, -12.884], [-3.155, 6.938, -10.939], [-6.43, 7.543, -10.912], [-1.574, 4.616, -10.809], [0.228, 7.303, -10.812], [0.073, 1.908, -10.826], [-4.611, 10.08, -10.685], [1.623, 4.532, -10.6], [-3.182, 9.128, -9.92], [-1.484, 6.275, -9.876], [-4.757, 6.41, -9.958], [1.594, 1.017, -9.911], [0.007, 3.619, -9.901], [3.145, 3.653, -9.929], [-3.142, 3.565, -9.913], [-1.621, 8.158, -9.504], [1.551, 0.937, -7.987], [-3.148, 3.591, -7.967], [0.012, 3.593, -7.969], [3.122, 3.661, -7.955], [-1.577, 8.172, -7.386], [1.585, 2.723, -7.268], [-1.571, 2.734, -7.275], [-4.591, 6.436, -7.938], [-0.012, 0.062, -7.266], [0.041, 5.401, -7.246], [-4.751, 8.192, -7.263], [-3.148, 5.406, -7.268], [-1.534, 6.191, -7.879], [-3.27, 9.189, -7.887], [-4.731, 8.178, -5.362], [-3.148, 5.432, -5.364], [-1.574, 8.17, -5.417], [-1.569, 2.724, -5.379], [0.015, 5.431, -5.359], [-0.002, 0.021, -5.368], [1.575, 2.726, -5.379], [-6.291, 9.084, -4.807], [-4.726, 6.352, -4.837], [-3.14, 9.081, -4.841], [-3.142, 3.629, -4.807], [-1.572, 6.359, -4.84], [3.144, 3.635, -4.81], [0.001, 3.624, -4.806], [-6.291, 9.08, -2.846], [-4.718, 6.356, -2.846], [-3.145, 9.08, -2.846], [-3.145, 3.632, -2.846], [-1.573, 6.356, -2.846], [3.145, 3.632, -2.846], [0.0, 3.632, -2.846], [-4.718, 8.172, -2.178], [-3.145, 5.448, -2.178], [-1.573, 8.172, -2.178], [-1.573, 2.724, -2.178], [0.0, 5.448, -2.178], [0.0, 0.0, -2.178], [1.573, 2.724, -2.178], [-4.718, 8.172, -0.286], [-3.145, 5.448, -0.286], [-1.573, 8.172, -0.286], [-1.573, 2.724, -0.286], [0.0, 5.448, -0.286], [0.0, 0.0, -0.286], [1.573, 2.724, -0.286], [-6.291, 9.08, 0.286], [-4.718, 6.356, 0.286], [-3.145, 9.08, 0.286], [-3.145, 3.632, 0.286], [-1.573, 6.356, 0.286], [3.145, 3.632, 0.286], [0.0, 3.632, 0.286], [-6.291, 9.08, 2.252], [-4.718, 6.356, 2.252], [-3.145, 9.08, 2.252], [-3.145, 3.632, 2.252], [-1.573, 6.356, 2.252], [3.145, 3.632, 2.252], [0.0, 3.632, 2.252], [-4.718, 8.172, 2.919], [-3.145, 5.448, 2.919], [-1.573, 8.172, 2.919], [-1.573, 2.724, 2.919], [0.0, 5.448, 2.919], [0.0, 0.0, 2.919], [1.573, 2.724, 2.919], [-4.718, 8.172, 4.827], [-3.145, 5.449, 4.824], [-1.572, 8.172, 4.824], [-1.571, 2.724, 4.822], [0.001, 5.449, 4.823], [0.001, -0.001, 4.824], [1.575, 2.723, 4.824], [-6.291, 9.078, 5.381], [-4.72, 6.356, 5.381], [-3.144, 9.08, 5.385], [-3.144, 3.633, 5.374], [-1.571, 6.357, 5.379], [3.148, 3.632, 5.38], [0.003, 3.632, 5.374], [0.007, 3.627, 7.347], [-3.145, 3.638, 7.347], [3.149, 3.634, 7.357], [-1.568, 6.356, 7.357], [-6.29, 9.073, 7.359], [-4.723, 6.358, 7.359], [-3.142, 9.08, 7.366], [-1.574, 2.732, 7.987], [-3.146, 5.456, 7.988], [0.008, 5.441, 7.986], [1.58, 2.717, 7.988], [-4.715, 8.172, 8.002], [4.715, 2.724, 8.019], [-1.573, 8.167, 8.019], [-1.575, 2.749, 9.895], [-3.14, 5.463, 9.897], [1.59, 2.718, 9.897], [0.022, 5.43, 9.895], [-4.707, 8.176, 9.914], [0.0, 0.013, 9.937], [-1.559, 8.162, 9.937], [-3.159, 3.661, 10.405], [0.02, 3.603, 10.405], [-4.713, 6.368, 10.418], [-6.276, 9.076, 10.419], [3.123, 3.67, 10.43], [-1.549, 6.314, 10.429], [-3.148, 9.076, 10.473], [-3.429, 4.032, 12.525], [0.205, 3.185, 12.525], [-4.834, 6.47, 12.551], [-6.248, 8.92, 12.552], [2.668, 4.362, 12.539], [-1.18, 5.576, 12.54], [-3.855, 10.205, 12.623], [-2.526, 7.901, 12.624], [-1.62, 3.607, 14.291], [0.745, 4.963, 14.296], [-0.223, 1.256, 14.3], [-0.594, 7.35, 14.305], [2.08, 2.583, 14.316], [-3.015, 5.956, 14.312], [-6.67, 7.042, 14.32], [-4.43, 8.338, 14.336], [-2.499, 7.858, 16.273], [-3.879, 10.244, 16.273], [2.609, 4.454, 16.269], [-3.482, 4.111, 16.281], [-4.858, 6.495, 16.295], [-6.24, 8.884, 16.295], [0.246, 3.095, 16.278], [-1.125, 5.476, 16.269], [-6.731, 7.008, 18.166], [-0.253, 1.228, 18.166], [-1.621, 3.604, 18.164], [-2.984, 5.977, 18.164], [-4.367, 8.371, 18.163], [2.118, 2.592, 18.16], [0.746, 4.964, 18.162], [-0.631, 7.343, 18.164], [-2.496, 7.856, 20.061], [-3.878, 10.246, 20.066], [2.606, 4.459, 20.087], [-3.482, 4.11, 20.091], [-4.854, 6.49, 20.08], [-6.236, 8.883, 20.082], [0.248, 3.099, 20.071], [-1.123, 5.475, 20.078], [-6.716, 6.987, 21.965], [-0.233, 1.221, 22.003], [-1.612, 3.602, 22.036], [-2.974, 5.987, 22.018], [-4.364, 8.372, 21.997], [2.076, 2.627, 21.978], [0.728, 4.97, 22.023], [-0.611, 7.314, 22.001]]}}], "notes_on_the_results": {"notes": ["in cells 2, 3 and 4 the two interfaces together hold much more N than the semiconductor's formula gives, as the search could add and remove atoms; a real contact with less N to draw on could have another barrier", "the search could add or remove atoms at the chemical potentials given, as if from a reservoir, and the interface energy includes what that gained; had the two crystals been their only source, with pure elements left over or the alloy's proportions shifted, the same cells would give 1.83 J/m², or less if those elements reacted in turn"]}, "run_times": ["structure search with the learned potential PET-MAD, 6 runs (74 to 183 atoms): 518 to 1,388 s each on 16 vCPUs (AMD EPYC).", "r²SCAN relaxation in our DFT code, 4 runs (74 to 183 atoms): 129 to 744 s each on 16 vCPUs (AMD EPYC).", "r²SCAN single point in our DFT code (74 atoms): 860 s on 16 vCPUs (Intel Xeon).", "r²SCAN single point in our DFT code, 3 runs (134 to 183 atoms): 143 to 577 s each on 16 vCPUs (AMD EPYC, Intel Xeon)."]}